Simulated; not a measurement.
{"formula": "ScW6Mo5", "space_group": "Immm", "property": "electric field gradients and quadrupole couplings", "method": {"name": "r²SCAN", "program": "dft", "known_error": "In our tests on 74 crystals, 83 quadrupole couplings of various elements lay typically 10% from the measured ones, and within 25% four times in five, though small ones can be far off."}, "notes": ["The gradients are for atoms at rest. Vzz is the tensor's principal value of largest size. A coupling is the size of eQVzz/h, for the isotope's tabulated quadrupole moment Q (Stone, IAEA, INDC(NDS)-0833, 2021). A site's number counts its element's sites in the structure's order.", "Spin–orbit coupling is left out, which can move the gradients at and beside W. In our tests it moved some heavy elements' by next to nothing, and Bi's in Bi₂Se₃ by over half.", "We haven't compared a gradient at W1 and W2 with measurement, so the known error doesn't cover it."], "caution": "Some of these results are doubtful; see the notes after them.", "values": {"sites": {"Sc": {"Vzz_1e21_V_per_m2": 0.67, "asymmetry": 0.58, "Vzz_axis": "along b", "isotope": "45Sc", "quadrupole_coupling_size_MHz": 3.58, "highest_NQR_line_MHz": 0.741}, "W1": {"Vzz_1e21_V_per_m2": 8.87, "asymmetry": 0.47}, "W2": {"Vzz_1e21_V_per_m2": 6.19, "asymmetry": 0.22}, "Mo1": {"Vzz_1e21_V_per_m2": -3.09, "asymmetry": 0.86, "isotope": "95Mo", "quadrupole_coupling_size_MHz": 1.65, "highest_NQR_line_MHz": 0.445}, "Mo2": {"Vzz_1e21_V_per_m2": null}, "Mo3": {"Vzz_1e21_V_per_m2": 1.69, "asymmetry": 0.54, "isotope": "95Mo", "quadrupole_coupling_size_MHz": 0.897, "highest_NQR_line_MHz": 0.256}}}, "structure": {"cell": {"a": 4.496, "b": 6.352, "c": 13.442}, "sites": [["Sc", "2a", 0, 0, 0], ["W", "4h", 0, 0.2437, 0.5], ["W", "8l", 0, 0.2536, 0.1698], ["Mo", "2d", 0.5, 0, 0.5], ["Mo", "4i", 0, 0, 0.3335], ["Mo", "4j", 0.5, 0, 0.1663]], "relaxed_in": "r²SCAN", "starting_structure": "a calculated one from the Alexandria database"}, "ground_state": {"method": "r²SCAN", "program": "dft", "energy_above_hull_meV_per_atom": 67, "magnetic_order": "none"}, "notes_on_the_results": {"notes": ["In 10²¹ V/m², Vzz comes out as −0.58 (asymmetry 0.19) at Mo2. That isn't given as a value, since it changes much with the k-points.", "At Sc, a coarser mesh of k-points changes the gradient by 16%.", "At W1, W2, Mo1 and Mo3, a coarser mesh of k-points may change the gradient by up to a quarter, or by 0.04 × 10²¹ V/m² where it is small.", "Where the asymmetry is near 1, Vzz's sign and axis say little."]}, "run_times": {"this_property": ["r²SCAN single point with electric field gradients, 2 runs (12 atoms): 6 s (480 k-points) and 19 s (960 k-points) on 16 vCPUs."]}}